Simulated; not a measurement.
{"formula": "Sc5Co4Zn", "space_group": "P4/mmm", "property": "magnetic ground state among collinear orders", "method": {"name": "r²SCAN", "program": "dft", "known_error": "On metals of V to Ni other than oxides and halides in our tests, it told rightly whether a magnet has a net moment or is an antiferromagnet in 82 of 96, made strong magnets' net moments 14% too large on average, and gave moments to 13 of 22 that have no magnetic order. Its competing phases and elements may have used one too. Put on one zero, their energies agreed within 0.13 meV per atom in nine of ten, but about one magnetic run in fifty ended in another state."}, "notes": ["The moments are spins alone, and a site's is that within a sphere whose radius is about 0.4 of its atom's shortest bond.", "A label such as Sc1 counts that element's sites, in the structure's order.", "r²SCAN puts the magnetic metals Cr, Fe and Co too low in energy beside many of their compounds, so one that has been made can seem unstable, most of all where that element is among its competing phases.", "r²SCAN can give a metal moments that are too large, or that the real one lacks, and can choose the wrong order."], "caution": "Some of these results are doubtful; see the notes after them.", "structure": {"cell": {"a": 3.167, "c": 16.107}, "sites": [["Sc", "1a", 0, 0, 0], ["Sc", "2g", 0, 0, 0.193], ["Sc", "2g", 0, 0, 0.3856], ["Co", "2h", 0.5, 0.5, 0.0973], ["Co", "2h", 0.5, 0.5, 0.2938], ["Zn", "1d", 0.5, 0.5, 0.5]], "relaxed_in": "r²SCAN", "starting_structure": "a calculated one from the Open Quantum Materials Database"}, "values": {"magnetic_order": "antiferromagnetic", "kind_of_order_is_decided_in_this_method": true, "net_moment_μB_per_formula_unit": 0.0, "site_moments_μB": {"Sc1": [0.4, -0.4], "Sc2": [0.37, -0.37], "Sc3": [0.21, -0.21], "Co1": [1.16, -1.16], "Co2": [1.26, -1.26]}, "list_of_orders": [{"order": "the ground state's order (spins opposed in none of the Co1–Co1 pairs at 3.13 Å, none of the Co1–Co2 pairs at 3.17 Å and all of the Co2–Co2 pairs at 6.56 Å)", "energy_meV_per_magnetic_atom": -10.1}, {"order": "spins opposed in all of the Co1–Co1 pairs at 3.13 Å, none of the Co1–Co2 pairs at 3.17 Å and all of the Co2–Co2 pairs at 6.56 Å", "energy_meV_per_magnetic_atom": -3.6}, {"order": "spins opposed in all of the Co1–Co1 pairs at 3.13 Å, half of the Co1–Co2 pairs at 3.17 Å and none of the Co2–Co2 pairs at 6.56 Å", "energy_meV_per_magnetic_atom": -1.2}, {"order": "parallel spins on Co1 and Co2", "energy_meV_per_magnetic_atom": 0}]}, "ground_state": {"method": "r²SCAN", "program": "dft", "energy_above_hull_meV_per_atom": 4}, "notes_on_the_results": {"notes": ["By their coarse meshes of k-points, the list's energies can be several meV off.", "Spins are parallel out to 6.33 Å, and opposed in all of the Co2–Co2 pairs at 6.64 Å and in none of the Co1–Co2 pairs at 7.05 Å.", "This is the lowest state found from 28 collinear starts. The list's distances and energies, per Co, are from rougher runs with fewer k-points, on the structure relaxed from parallel spins. With the two compared states relaxed and with the full k-points, this state lies 9.4 meV per Co below the state whose large Co spins are parallel. The list leaves out further states, from +0.6 up."]}}